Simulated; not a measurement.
{"formula": "Sc6MoO12", "space_group": "R-3", "property": "surface energy and band edges", "of": {"face": "(1 0 -1 1)", "termination": "2 O, with Sc at 0.16 Å beneath it as cut"}, "method": {"name": "r²SCAN on a slab, with HSE06 for the band edges that are marked so", "program": "dft", "known_error": "In our tests on ten faces, ionisation energies were on average 0.4 eV off in HSE06 and 0.8 in r²SCAN, and up to 1.1 and 1.7 too low (MgO), and seven faces' affinities 0.3 and 0.4 eV off on average, and up to 0.9 and 1.2; the surface energy is untested."}, "notes": ["The band edges are the crystal's own, and leave out the face's states in the gap.", "The cut breaks 22.0 Sc–O (2.11 to 2.18 Å) bonds per nm², for the two new faces together.", "The slab is bare and stoichiometric. A learned potential (PET-OMat) chose its cut and starting positions, from which r²SCAN relaxed it, with its middle held. A reconstruction may have been missed.", "The remaining notes are on the crystal's structure and ground state.", "The gap in r²SCAN is typically 20 to 30% too narrow, by our tests."], "values": {"surface_energy_J_per_m2": 1.43, "ionisation_energy_eV": 7.16, "electron_affinity_eV": 4.35, "ionisation_energy_hse06_eV": 7.91, "electron_affinity_hse06_eV": 4.11, "gap_at_face_eV": 2.22, "filled_surface_states_above_valence_top_eV": 0.59, "tensile_surface_stress_averaged_over_directions_N_per_m": -2.2, "outer_atoms_move_out_from_slab_middle_A": {"O": -0.06}}, "structure": {"cell": {"a": 9.228, "c": 8.729}, "sites": [["Sc", "18f", 0.0336, 0.2504, 0.6391], ["Mo", "3a", 0, 0, 0], ["O", "18f", 0.0251, 0.185, 0.8798], ["O", "18f", 0.0245, 0.217, 0.3946]], "relaxed_in": "r²SCAN", "starting_structure": "a calculated one from the Alexandria database", "slab": {"atoms": 57, "thickness_A": 17.7, "surface_cell": {"a": 6.07, "b": 6.07, "gamma": 98.9}}}, "ground_state": {"method": "r²SCAN", "program": "dft", "energy_above_hull_meV_per_atom": 9, "magnetic_order": "none"}, "run_times": {"this_property": ["The learned potential PET-OMat, first guess at the structure, which DFT may not use (19 atoms): 15 s on 4 vCPUs (AMD EPYC).", "The learned potential PET-OMat, screening and relaxations of candidate slabs, 3 runs (at most 128 atoms): from 1.7 min (1 face) to 9.8 min (14 faces) on 16 vCPUs, summing to 15 min.", "r²SCAN relaxation in a fixed cell, 6 runs (cell with vacuum): from 16 s (38 atoms, 9 k-points, 6 steps) to 53 s (95 atoms, 9 k-points, 9 steps) on 16 vCPUs (AMD EPYC), summing to 2.9 min.", "r²SCAN single point, 5 runs: from 12 s (19 atoms, 81 k-points) to 45 s (76 atoms, 9 k-points, cell with vacuum) on 4 vCPUs, summing to 1.9 min.", "r²SCAN single point, 7 runs (cell with vacuum): from 13 s (76 atoms, 4 k-points) to 51 s (95 atoms, 12 k-points) on 16 vCPUs (AMD EPYC), summing to 2.8 min.", "r²SCAN single point with band energies, 3 runs (cell with vacuum): from 46 s (57 atoms, 16 k-points, bands at 20 k-points) to 90 s (95 atoms, 12 k-points, bands at 20 k-points) on 16 vCPUs (AMD EPYC), summing to 3.1 min.", "r²SCAN single point with band energies (19 atoms, 54 k-points, bands at 1 k-point): 9 s on 4 vCPUs (AMD EPYC).", "HSE06 single point with band energies (19 atoms, 54 k-points, bands at 6 k-points): 25 s on 16 vCPUs (AMD EPYC).", "HSE06 single point, 3 runs (4 k-points, cell with vacuum): from 3.7 min (38 atoms) to 13 min (76 atoms) on 16 vCPUs (AMD EPYC), summing to 26 min.", "Together these used 13 vCPU-hours.", "These runs were for 3 cuts of its faces together."]}}